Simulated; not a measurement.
{"formula": "CaYPt2P2", "space_group": "P-3m1", "property": "optical response and colour of a metal", "method": {"name": "r²SCAN", "program": "dft", "known_error": "In our tests on 21 metals, its reflectance near 633 nm missed the measured one by 4 percentage points in the median, but by 19 to 28 in copper, TiN and AuAl₂, and in an earlier test by 38 in VN."}, "notes": ["The spectrum is that of independent particles, without local fields or spin–orbit coupling. The free electrons' damping isn't calculated, but taken as 0.1 eV. The transitions between bands are smeared by 0.1 eV, and their lifetimes, which would smooth peaks and dips, are left out.", "A reflectance is a flat surface's at normal incidence, and the colour is that of its mirror reflection in daylight. They and ε are means over polarisations. The film is free-standing and has that mean ε, and the sunlight is AM1.5G. The sphere is far smaller than the wavelength, and a value for a range is a mean over photon energy. The dip is the lowest clear local minimum from 390 to 750 nm, and its place is only rough.", "The lowest plasmon is taken as the first energy at which ε₁ rises through zero with an ε₂ under 2, or under 5 if that zero is sharp. The strongest peak of energy loss can lie far higher. Over 8 eV ε₁ often grazes zero, so the plasmon can be many eV wide, and another zero could have counted. Its energy hasn't been tested against measurement."], "values": {"unscreened_plasma_energy_of_free_electrons_eV": 4.2, "least_unscreened_plasma_energy_over_polarisations_eV": 0.71, "polarisation_of_plasmon_and_onset": "across c", "lowest_plasmon_eV": 16.73, "interband_onset_eV": null, "reflectance_percent": {"450 nm": 30, "550 nm": 43, "633 nm": 51, "650 nm": 52}, "permittivity_at_633_nm": {"ε1": -3.7, "ε2": 8.9}, "dip_in_reflectance": {"wavelength_nm": 410, "reflectance_percent": 27}, "interband_ε2": {"0.5 eV": 18, "0.75 eV": 24, "1 eV": 34, "1.25 eV": 33, "1.5 eV": 13, "2 eV": 8.3, "3 eV": 5.3, "5 eV": 8.4}, "plasmonic_quality_−ε1/ε2_at_633_nm": 0.41, "colour_CIELAB": {"L*": 72, "a*": 2, "b*": 16, "C*": 17}, "sunlight_absorbed_by_an_opaque_piece_percent": 48, "daylight_through_a_10_nm_film_percent": 53, "width_of_hyperbolic_range_eV": 0.35, "absorption_of_a_small_sphere_in_water_um2_per_um3": {"400 to 700 nm": 25, "700 to 1350 nm": 6.5}, "mean_interband_ε2_from_800_to_2500_nm": 25}, "structure": {"cell": {"a": 4.081, "c": 8.098}, "sites": [["Ca", "1a", 0, 0, 0], ["Y", "1b", 0, 0, 0.5], ["Pt", "2d", "1/3", "2/3", 0.2605], ["P", "2d", "1/3", "2/3", 0.7453]], "relaxed_in": "r²SCAN", "starting_structure": "a guess, made by putting other elements into a structure that a learned potential had relaxed, and scaling its cell"}, "ground_state": {"method": "r²SCAN", "program": "dft", "energy_above_hull_meV_per_atom": 1, "magnetic_order": "none"}, "notes_on_the_results": {"notes": ["The free electrons' plasma energy is 4.20 eV (5.1 across c and 0.7 along c). The plasmon is given for light polarised across c, where the crystal conducts best. That polarisation's ε₁ first rises through zero at 2.73 eV, but with an ε₂ of 5.4 that is too damped to count as a plasmon. The lowest zero that is sharp, or has little loss, is the plasmon at 16.73 eV.", "Up to 8 eV, the mean ε₂ of the transitions between bands has local peaks of 34 at 1.1 eV and 9.1 at 4.0 eV. For light polarised across c, the ε₂ of the transitions between bands is already over 1 at 0.3 eV, the lowest energy that is looked at, so no onset is given. A clear window, in which it stays under 1 just above the plasmon, is looked for only where the plasmon lies under 5 eV.", "At 633 nm, by axis, ε is −7.6 + 10i across c and 4.3 + 6.3i along c. Depending on the polarisation, it reflects 62% across c and 28% along c, a contrast of 34 points.", "Between 0.5 and 5 eV, a small sphere of it in water absorbs with its most prominent peak at 2.60 eV, where its cross-section for each volume is 32 μm² per μm³ and ε is −1.2 + 5.8i for the polarisation that absorbs most. By 5 eV that cross-section has risen further, to 46. The sphere's plasmon needs ε₁ near −3.5 and a small ε₂.", "From 0.3 eV, the lowest energy that is looked at, to 0.65 eV the crystal is hyperbolic: ε₁ is negative for one polarisation and positive for another, and in both larger in size than ε₂. The loss matters least at 0.30 eV, where ε is −214 + 107i across c and 21 + 10i along c. Its upper end is set by the negative ε₁, and just beyond it ε is −28 + 29i across c."]}, "run_times": {"this_property": ["r²SCAN single point with independent-particle optics (6 atoms, 576 k-points, 89 bands, k·p interpolation between the k-points): 46 s on 4 vCPUs (AMD EPYC)."]}}